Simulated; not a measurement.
{"formula": "MnNi2Pt9", "space_group": "P4/mmm", "property": "plasma frequency and Fermi velocity", "method": {"name": "r²SCAN", "program": "The DFT code and BoltzTraP2 26.3.1", "known_error": "In our tests on 28 metals, its plasma frequencies missed the measured ones by 13% in the median and were mostly too high, most of all in the magnets Fe and FeSn, at 1.7 and 2.6 times the measured."}, "notes": ["BoltzTraP2 interpolated the bands from 10625 irreducible k-points. The sums over the Fermi surface are at 300 K, without spin–orbit coupling. The plasma frequency is Drude's, unscreened. All electrons are taken to have one mean free path λ, which isn't calculated. Correlations that make electrons heavier are left out.", "These are the figures of the magnetic order that is given, and can change much with that order.", "The remaining notes are on the crystal's structure and ground state.", "r²SCAN can give a metal moments that are too large, or that the real one lacks, and can choose the wrong order."], "structure": {"cell": {"a": 3.871, "c": 11.655}, "sites": [["Mn", "1a", 0, 0, 0], ["Ni", "2g", 0, 0, 0.337], ["Pt", "1c", 0.5, 0.5, 0], ["Pt", "2e", 0, 0.5, 0.5], ["Pt", "2h", 0.5, 0.5, 0.3345], ["Pt", "4i", 0, 0.5, 0.1696]], "relaxed_in": "r²SCAN", "starting_structure": "a calculated one from the Alexandria database"}, "values": {"plasma_frequency_eV": 5.3, "rms_fermi_velocity_1e5_m_per_s": 4.13, "resistivity_times_mean_free_path_1e-16_ohm_m2": 8.21, "lowest_plasma_frequency_eV": 4.63, "highest_plasma_frequency_eV": 5.61, "resistivity_times_mean_free_path_along_best_axis_1e-16_ohm_m2": 7.35, "resistivity_times_mean_free_path_along_worst_axis_1e-16_ohm_m2": 10.7, "spin_polarisation_of_current_percent": 22}, "ground_state": {"method": "r²SCAN", "program": "dft", "energy_above_hull_meV_per_atom": 8, "magnetic_order": "ferromagnetic"}, "notes_on_the_results": {"notes": ["The plasma frequency is 5.61 eV in the ab plane and 4.63 along c, with a root mean square of 5.30.", "The resistivity times λ is 7.35 × 10⁻¹⁶ Ω m² in the ab plane and 10.7 along c, with a harmonic mean of 8.21.", "The mean plasma frequency is 4.14 eV for the majority spin and 3.32 eV for the minority spin, which add in squares. In these sums the two spins have 0.44 and 0.48 states per eV and atom, with root-mean-square velocities of 4.66 and 3.58 × 10⁵ m/s. With one relaxation time, the current's spin polarisation is 22%, in favour of the majority spin.", "The remaining notes are on the crystal's structure and ground state.", "The search for the ground state has two passes, and its times and messages cover both. That descent is used where it ends clearly lower. The competing phases had no such descent, so a magnetic one may have a lower state too, which would raise the crystal against it.", "The filling of the orbitals can lower the symmetry, and so split sites and k-points that would be equivalent. The space group, polarity and names of k-points here are those of the structure with any slight distortion averaged out. To within 0.01 Å, the relaxed atoms themselves have the space group Cmmm."]}, "run_times": {"this_property": ["r²SCAN single point with band energies, 57 runs (12 atoms, 486 k-points, spin-polarised): from 86 s (bands at 86 k-points) to 7.2 min (bands at 324 k-points) on 4 vCPUs (Intel Xeon), summing to 3.8 h.", "BoltzTraP2, band interpolation and Boltzmann transport, 4 runs (12 atoms): from 14 s (22 bands, 86 irreducible k-points) to 32 s (25 bands, 1,390 irreducible k-points) on 4 vCPUs (AMD EPYC), summing to 83 s.", "BoltzTraP2, band interpolation and Boltzmann transport, 2 runs (12 atoms, 25 bands): 78 s (3,888 irreducible k-points) and 8.1 min (10,625 irreducible k-points) on 32 vCPUs (AMD EPYC).", "Together these used 20 vCPU-hours."]}}